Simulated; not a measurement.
{"formula": "C4H14Br4N2Pd", "space_group": "P2_1/c", "property": "electric field gradients and quadrupole couplings", "method": {"name": "r²SCAN+rVV10", "program": "dft", "known_error": "In our tests on 74 crystals, 83 quadrupole couplings of various elements lay typically 10% from the measured ones, and within 25% four times in five, though small ones can be far off."}, "notes": ["The gradients are for atoms at rest. Vzz is the tensor's principal value of largest size. A coupling is the size of eQVzz/h, for the isotope's tabulated quadrupole moment Q (Stone, IAEA, INDC(NDS)-0833, 2021). A site's number counts its element's sites in the structure's order.", "Our tests had no ²H, and no ¹⁴N in a molecule. Where water or a CH₃, NH₃ or NH₄ group turns, a measured coupling is an average, and can be far smaller.", "The remaining notes are on the crystal's structure and ground state.", "In our tests on compounds of Rh, Ir, Pd, Pt or Au with oxygen or a halogen, the gap in r²SCAN+rVV10 was typically 30 to 50% narrower than HSE06's, which may itself be too wide."], "caution": "Some of these results are doubtful; see the notes after them.", "structure": {"cell": {"a": 9.259, "b": 7.794, "c": 7.978, "beta": 103.17}, "sites": [["N", "4e", 0.2256, 0.0376, 0.5608], ["H", "4e", 0.1557, 0.0473, 0.6439], ["H", "4e", 0.1685, 0.5236, 0.9507], ["H", "4e", 0.2474, 0.1626, 0.5305], ["H", "4e", 0.3243, 0.6832, 0.1799], ["H", "4e", 0.4038, 0.6442, 0.9018], ["H", "4e", 0.4162, 0.4902, 0.2583], ["H", "4e", 0.4499, 0.1745, 0.417], ["Pd", "2a", 0, 0, 0], ["C", "4e", 0.3625, 0.56, 0.1424], ["C", "4e", 0.4647, 0.5833, 0.0208], ["Br", "4e", 0.0311, 0.7155, 0.7338], ["Br", "4e", 0.2728, 0.0373, 0.0553]], "relaxed_in": "r²SCAN+rVV10", "starting_structure": "a measured one from the Crystallography Open Database"}, "values": {"sites": {"N": {"Vzz_1e21_V_per_m2": 1.35, "asymmetry": 0.28, "isotope": "14N", "quadrupole_coupling_size_MHz": 0.665, "highest_NQR_line_MHz": 0.546}, "H1": {"Vzz_1e21_V_per_m2": 2.97, "asymmetry": 0.03, "isotope": "2H", "quadrupole_coupling_size_MHz": 0.205, "highest_NQR_line_MHz": 0.155}, "H2": {"Vzz_1e21_V_per_m2": 2.84, "asymmetry": 0.03, "isotope": "2H", "quadrupole_coupling_size_MHz": 0.196, "highest_NQR_line_MHz": 0.149}, "H3": {"Vzz_1e21_V_per_m2": 2.77, "asymmetry": 0.03, "isotope": "2H", "quadrupole_coupling_size_MHz": 0.191, "highest_NQR_line_MHz": 0.145}, "H4": {"Vzz_1e21_V_per_m2": 2.66, "asymmetry": 0.08, "isotope": "2H", "quadrupole_coupling_size_MHz": 0.184, "highest_NQR_line_MHz": 0.142}, "H5": {"Vzz_1e21_V_per_m2": 2.7, "asymmetry": 0.04, "isotope": "2H", "quadrupole_coupling_size_MHz": 0.187, "highest_NQR_line_MHz": 0.142}, "H6": {"Vzz_1e21_V_per_m2": 2.68, "asymmetry": 0.07, "isotope": "2H", "quadrupole_coupling_size_MHz": 0.185, "highest_NQR_line_MHz": 0.142}, "H7": {"Vzz_1e21_V_per_m2": 2.7, "asymmetry": 0.06, "isotope": "2H", "quadrupole_coupling_size_MHz": 0.187, "highest_NQR_line_MHz": 0.143}, "Pd": {"Vzz_1e21_V_per_m2": null}, "C1": {"Vzz_1e21_V_per_m2": 4.22, "asymmetry": 0.19}, "C2": {"Vzz_1e21_V_per_m2": -0.69, "asymmetry": 0.98}, "Br1": {"Vzz_1e21_V_per_m2": 35.9, "asymmetry": 0.26, "Vzz_axis": "towards a neighbouring Pd", "isotope": "79Br", "quadrupole_coupling_size_MHz": 268, "highest_NQR_line_MHz": 135}, "Br2": {"Vzz_1e21_V_per_m2": 34.6, "asymmetry": 0.17, "Vzz_axis": "towards a neighbouring Pd", "isotope": "79Br", "quadrupole_coupling_size_MHz": 258, "highest_NQR_line_MHz": 130}}}, "ground_state": {"method": "r²SCAN+rVV10", "program": "dft", "energy_above_hull_meV_per_atom": 40, "magnetic_order": "none"}, "notes_on_the_results": {"notes": ["In 10²¹ V/m², Vzz comes out as −16.7 (asymmetry 0.04) at Pd. That isn't given as a value, since it's what is left of large parts that cancel, on which our codes have disagreed.", "By Löwdin's projections, Br1's p orbital along the axis of Vzz holds 1.61 electrons, and the two across it 1.93 each on average; Br2's p orbital along the axis of Vzz holds 1.63 electrons, and the two across it 1.94 each on average. These counts move charge from anions to cations, so they compare only between sites with like neighbours, and to about 0.03 electron. In our tests such counts followed large changes of a gradient, but not always those of about 10%.", "Where the asymmetry is near 1, Vzz's sign and axis say little."]}, "run_times": {"this_property": ["r²SCAN+rVV10 single point with electric field gradients (50 atoms, 72 k-points): 15 s on 16 vCPUs (AMD EPYC).", "r²SCAN+rVV10 single point (50 atoms, 72 k-points): 19 s on 16 vCPUs (AMD EPYC).", "Together these used 9.1 vCPU-minutes."]}}